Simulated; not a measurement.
{"formula": "LiTlOsBr6", "space_group": "P-31c", "property": "refractive index and optical absorption", "method": {"name": "r²SCAN+rVV10 by independent particles, moved to HSE06's gap, without excitons, local fields, phonons or spin–orbit coupling", "program": "dft", "known_error": "In our test on PbTe, whose gap spin–orbit coupling nearly closes, this method falsely made it a solar cell of 28% efficiency."}, "notes": ["Spin–orbit coupling, which is left out, may change the gap and this spectrum.", "The onsets share the error of HSE06's gap. In our one test on a magnet of a 4d or 5d metal HSE06's gap was about 2 eV wider than the measured one, and in 44 magnetic insulators of 3d metals it missed by 0.7 eV on average.", "Coordinates of k are in the reciprocal axes of the conventional cell.", "The remaining notes are on the crystal's structure and ground state.", "The ground state's two gaps alone don't show whether spin–orbit coupling has inverted the bands.", "Without a U, the gap in r²SCAN+rVV10 of a compound with moments on an open d shell can be several times too narrow.", "With spin–orbit coupling a gap in r²SCAN+rVV10 is usually too narrow, unless the bands are inverted, so it needn't be nearer the real one than the gap without.", "The magnetic orders were compared without spin–orbit coupling, which is strong on Os, and can change which is lowest.", "r²SCAN+rVV10 can choose the wrong magnetic order, or give one to a crystal that really has none."], "caution": "Some of these results are doubtful; see the notes after them.", "structure": {"cell": {"a": 6.758, "c": 13.608}, "sites": [["Li", "2c", "1/3", "2/3", 0.25], ["Tl", "2b", 0, 0, 0], ["Os", "2d", "2/3", "1/3", 0.25], ["Br", "12i", 0.0205, 0.3847, 0.6425]], "relaxed_in": "r²SCAN+rVV10", "starting_structure": "a calculated one from the Alexandria database"}, "values": {"refractive_index_at_long_wavelengths": 2.37, "electronic_permittivity": 5.6, "refractive_index_at_589_nm": 2.51, "refractive_index_at_589_nm_by_polarisation": {"across c": 2.42, "along c": 2.67}, "birefringence_at_long_wavelengths": 0.007, "birefringence_at_589_nm": 0.251, "abbe_number": null, "onset_of_direct_absorption_at_1_per_μm_eV": 1.52, "onset_above_band_gap_eV": 0.03, "onset_of_direct_absorption_at_10_per_μm_eV": 1.52, "direct_absorption_at_589_nm_per_μm": 3.7, "efficiency_of_an_ideal_solar_cell_0.5_μm_thick_by_direct_absorption_percent": 26.3}, "ground_state": {"method": "r²SCAN+rVV10", "program": "dft", "energy_above_hull_meV_per_atom": 64, "magnetic_order": "antiferromagnetic"}, "notes_on_the_results": {"notes": ["Spin–orbit coupling takes much of r²SCAN+rVV10's gap, so this spectrum, which lacks it, may be far from the real one.", "Every transition is moved up by 1.01 eV, which makes the least direct gap 1.52 eV, as in HSE06. The band gap in HSE06 is 1.49 eV, and without phonons nothing is absorbed between the two.", "The transition across r²SCAN+rVV10's least direct gap, at a point near k = (0.33, 0.25, 0.5), is weak: its Kane energy 2|p|²/m is 0.03 eV, as a mean over polarisations (0.05 across c and 0.00 along c). No transition at that point up to 3.0 eV higher has a mean Kane energy of 1 eV. But absorption is strong just above that gap, so the transition across the least direct gap doesn't describe the edge.", "Some polarisation reaches 1 per μm at 1.52 eV, and at 1.88 eV all of them do, a spread of 0.36 eV. By axis, it is first reached at 1.52 eV across c and 1.86 eV along c. In between, the strongest absorption falls back to 0.00 per μm, at 1.79 eV.", "Up to 9 eV, the mean ε₂, smoothed by 0.1 eV, has peaks of 4.9 at 2.3 eV, 2.9 at 3.1 eV, 3.6 at 5.3 eV and 6.7 at 7.0 eV.", "Light of 589 nm lies above the direct gap, so the index there is the real part of a complex one, which we haven't tested and which can change fast with the wavelength. The mean index doesn't rise from 656 nm to 486, where it is 2.92 and 1.81, so it has no Abbe number.", "Sunlight (AM1.5G) offers 29.3 mA/cm² above the band gap of 1.49 eV, of which a film 500 nm thick on a mirror, with no reflection at its front, absorbs 24.0. With only the radiative loss of a perfect absorber with that gap, a film's efficiency would be 26.3%. That is as uncertain as the absorption near the edge.", "The shift exceeds the gap that it corrects, so the strength of the absorption near the edge is uncertain. Where that absorption is strong, the index is uncertain too, even at long wavelengths. In a magnet one shift for all transitions is crude, and those within an ion's own shell, which colour many such crystals, are missing. With Tl, spin–orbit coupling could lower the edge by anything from almost nothing to about 1.2 eV, and no value from this spectrum is corrected for that. If p, d or f levels of Tl and Os form a band edge, spin–orbit coupling mixes them, which can brighten a weak or forbidden transition, though not one that parity forbids, and can shrink the spread between polarisations."]}, "run_times": {"this_property": ["HSE06 single point with band energies (18 atoms, 18 k-points, bands at 4 k-points, spin-polarised): 2.8 min on 16 vCPUs (Intel Xeon).", "r²SCAN+rVV10 single point with independent-particle optics (18 atoms, 75 k-points, 179 bands, k·p interpolation between the k-points, spin-polarised): 66 s on 16 vCPUs (Intel Xeon).", "r²SCAN+rVV10 single point with independent-particle optics (18 atoms, 75 k-points, 1 k-point for the optics, 39 empty bands, spin-polarised): 54 s on 16 vCPUs (Intel Xeon).", "Together these used 77 vCPU-minutes."]}}